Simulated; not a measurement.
{"formula": "Bi2Si3O9", "space_group": "P6_3/m", "property": "core-level binding energy in X-ray photoemission", "of": {"line": "Bi 4f7/2"}, "method": {"name": "HSE06 without the valence electrons' spin–orbit coupling, with a core electron taken out of one atom in a supercell of 84 atoms, and the valence electrons relaxed (ΔSCF)", "program": "dft", "known_error": "In our tests without moments, this calculation in HSE06 put 15 measured lines of elements past Ti too low by 0.4 to 2.8 eV, so only differences between one element's crystals should be set against measurements."}, "notes": ["The hole leaves the supercell charged. The DFT code adds 0.58 eV for its periodic images, with the electrons' permittivity of 3.3 to 3.5 that it gives in r²SCAN.", "Counted from the valence band's top, an energy tells as much of that top as of the atom's charge, and a spectrum that is counted from the Fermi level would lie higher.", "The energies are the calculation's own, with no measured line to set their scale. In the supercell, the DFT code's search for a lower state of the electrons was off. Satellites, vibrations and surfaces are left out.", "The remaining notes are on the crystal's structure and ground state.", "With spin–orbit coupling a gap in r²SCAN is usually too narrow, so it needn't be nearer the real one than the gap without."], "structure": {"cell": {"a": 6.844, "c": 9.51}, "sites": [["Bi", "4f", "1/3", "2/3", 0.0252], ["Si", "6h", 0.2793, 0.0653, 0.25], ["O", "6h", 0.0565, 0.8102, 0.25], ["O", "12i", 0.0787, 0.6632, 0.6086]], "relaxed_in": "r²SCAN", "starting_structure": "a calculated one from the Materials Project"}, "values": {"binding_energy_from_the_valence_band_top_eV": 155.64, "counted_from": "the valence band's top"}, "ground_state": {"method": "r²SCAN", "program": "dft", "energy_above_hull_meV_per_atom": 3, "magnetic_order": "none"}, "notes_on_the_results": {"notes": ["The same calculation in plain r²SCAN gives 157.41 eV. Part of that difference is the core's own, and alike in all of the element's crystals.", "The remaining notes are on the crystal's structure and ground state.", "Without spin–orbit coupling, a wide gap in r²SCAN of an oxide of Bi is typically within about 10% of the measured edge of absorption."]}, "run_times": {"this_property": ["HSE06 single point (28 atoms, 24 k-points): 21 s on 16 vCPUs (AMD EPYC).", "r²SCAN DFPT permittivity and Born charges with their ground state (28 atoms, 48 k-points, 48-point k-mesh for the density and further k-points of its own for the field's response): 13 s on 16 vCPUs (AMD EPYC).", "pydefect, image-charge correction: 1 s on 4 vCPUs (AMD EPYC).", "HSE06 ΔSCF core-level binding energy from a ground state and a spin-polarised core-hole run (84 atoms, 2×2×2 k-mesh): 25 min on 32 vCPUs (AMD EPYC).", "r²SCAN single point (28 atoms, 24 k-points): 10 s on 4 vCPUs (AMD EPYC).", "r²SCAN ΔSCF core-level binding energy from a ground state and a spin-polarised core-hole run (84 atoms, 2×2×2 k-mesh): 63 s on 16 vCPUs (AMD EPYC).", "Together these used 14 vCPU-hours."]}}